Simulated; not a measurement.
{"formula": "Ir2NbGa", "space_group": "I4/mmm", "property": "Mössbauer parameters", "of": {"nucleus": "193Ir"}, "method": {"name": "r²SCAN", "program": "dft", "known_error": "These runs use's own PAW data, which differ from the ground state's."}, "notes": ["Spin–orbit coupling is left out, which can move the gradients at and beside Ir. In our tests it moved some heavy elements' by next to nothing, and Bi's in Bi₂Se₃ by over half."], "values": {"sites": {"Ir": {"isomer_shift_mm_per_s": 0.07, "quadrupole_splitting_mm_per_s": 0.08, "Vzz_1e21_V_per_m2": 0.51, "asymmetry": 0, "Vzz_axis": "along c"}}}, "structure": {"cell": {"a": 4.018, "c": 7.442}, "sites": [["Ir", "4d", 0, 0.5, 0.25], ["Nb", "2a", 0, 0, 0], ["Ga", "2b", 0, 0, 0.5]], "relaxed_in": "r²SCAN", "starting_structure": "a calculated one from the Alexandria database"}, "ground_state": {"method": "r²SCAN", "program": "dft", "energy_above_hull_meV_per_atom": 21, "magnetic_order": "none"}, "notes_on_the_results": {"notes": ["The parameters are for atoms at rest. Velocities are for the γ ray of 73 keV. The splitting has the sign of eQVzz, for the ground level's tabulated quadrupole moment Q of +751 mb (Stone, IAEA, INDC(NDS)-0833, 2021).", "By Löwdin's projections in the DFT code, Ir's d orbitals hold 7.99 electrons, and dxy + dx²−y² − (dxz + dyz)/2 − dz² is −0.11, with z along the axis of Vzz. These counts move charge from anions to cations, so they compare only between sites with like neighbours, and to about 0.03 electron. A positive imbalance makes Vzz more positive, but uneven p orbitals, which aren't counted, often outweigh it.", "The isomer shift is against Ir metal, from the density at the nucleus by a straight line that is fitted to the measured shifts of 7 sites. So few sites make the known error itself unsure, and five of them are complex ions, which we calculated in salts of our own choice."]}, "run_times": {"this_property": ["r²SCAN single point with electric field gradients (4 atoms, 18,000 k-points): 3.3 min on 4 vCPUs (Intel Xeon).", "r²SCAN single point with electric field gradients on a coarser k-mesh as a check (4 atoms, 6,400 k-points): 17 s on 4 vCPUs (Intel Xeon).", "r²SCAN single point (4 atoms, 3,456 k-points): 20 s on 4 vCPUs (AMD EPYC).", "Together these used 16 vCPU-minutes."]}}